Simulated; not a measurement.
{"formula": "C8H11ClN4S", "space_group": "P-1", "property": "spin–orbit splittings at the band edges", "method": {"name": "r²SCAN with spin–orbit coupling", "program": "dft", "known_error": "In our tests on 11 semiconductors with no atom heavier than tellurium, r²SCAN's split-off energies were typically 5% under the measured ones (in Carrier and Wei, arXiv:cond-mat/0403409), while its gaps are usually too narrow, and its spin splittings have had only one test against measurement (Sakano et al., arXiv:1205.3005)."}, "notes": ["The bands, and so the gap, were made self-consistent with spin–orbit coupling, with no atom moved.", "The crystal has an inversion, which with time reversal keeps every level twofold, so no band's spins are split.", "Coordinates of k are in the reciprocal axes of the conventional cell.", "The remaining notes are on the crystal's structure and ground state.", "In a crystal of molecules, the gap in r²SCAN+rVV10 was typically 35 to 45% narrower than by G₀W₀ in our tests."], "structure": {"cell": {"a": 7.35, "b": 8.519, "c": 9.609, "alpha": 111.3, "beta": 92.18, "gamma": 114.67}, "sites": [["C", "2i", 0.1098, 0.295, 0.4788], ["C", "2i", 0.225, 0.7561, 0.8895], ["C", "2i", 0.2332, 0.7473, 0.033], ["C", "2i", 0.2619, 0.6325, 0.6454], ["C", "2i", 0.2648, 0.9102, 0.1556], ["C", "2i", 0.263, 0.2168, 0.8002], ["C", "2i", 0.2652, 0.0587, 0.006], ["C", "2i", 0.3216, 0.5342, 0.3889], ["H", "2i", 0.0049, 0.222, 0.3666], ["H", "2i", 0.0254, 0.2834, 0.568], ["H", "2i", 0.114, 0.0971, 0.7345], ["H", "2i", 0.2105, 0.2293, 0.4748], ["H", "2i", 0.2022, 0.4953, 0.2936], ["H", "2i", 0.221, 0.6219, 0.0445], ["H", "2i", 0.2751, 0.3449, 0.7915], ["H", "2i", 0.3498, 0.7757, 0.6525], ["H", "2i", 0.3859, 0.1862, 0.7592], ["H", "2i", 0.4026, 0.4503, 0.3468], ["H", "2i", 0.4284, 0.6849, 0.4319], ["N", "2i", 0.1987, 0.6015, 0.7629], ["N", "2i", 0.2302, 0.4941, 0.5109], ["N", "2i", 0.241, 0.915, 0.8779], ["N", "2i", 0.2793, 0.0667, 0.1487], ["S", "2i", 0.2864, 0.2689, 0.0006], ["Cl", "2i", 0.2954, 0.9187, 0.3406]], "relaxed_in": "r²SCAN+rVV10", "starting_structure": "a measured one from the Crystallography Open Database"}, "values": {"r²SCAN_gap_without_the_coupling_eV": 3.1, "r²SCAN_gap_with_the_coupling_eV": 3.1, "valence_top_at": "Γ", "conduction_bottom_at": "near k = (0.42, −0.29, 0.08)", "valence_spin_splitting_meV": 0, "valence_spin_splitting_coefficient_α_eV_Å": 0, "conduction_spin_splitting_meV": 0, "conduction_spin_splitting_coefficient_α_eV_Å": 0}, "ground_state": {"method": "r²SCAN+rVV10", "program": "dft", "energy_above_hull_meV_per_atom": 242, "magnetic_order": "none"}, "notes_on_the_results": {"notes": ["Without the coupling, neither edge is a threefold level that lies clear of the other bands, so no split-off energy is given."]}, "run_times": {"this_property": ["r²SCAN single point, 2 runs (50 atoms): 5 s (3×3×3 k-mesh) and 17 s (100 k-points) on 16 vCPUs (AMD EPYC).", "r²SCAN single point with band energies, 3 runs (50 atoms, 3×3×3 k-mesh): from 9 s (bands at 15 k-points) to 49 s (bands at 107 k-points) on 16 vCPUs, summing to 69 s.", "r²SCAN+SOC single point with band energies (50 atoms, 3×3×3 k-mesh, with a search for the band edges over many further k-points): 22 s on 16 vCPUs (AMD EPYC).", "Together these used 30 vCPU-minutes."]}}